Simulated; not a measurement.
{"formula": "Ta2RhGa3", "space_group": "P6_3/mmc", "property": "Bader charges", "method": {"name": "r²SCAN, with Bader's analysis of the density", "program": "our DFT code", "known_error": "In our tests on over 100 crystals, our DFT code's and VASP's mean charges of an element differed by 0.01 e in the median, and by about 0.3 e at most, in perchlorates, where our DFT code's match a calculation with all the electrons."}, "notes": ["A Bader charge is not an oxidation state: in a salt it's usually smaller, and in an alloy it also counts how the atoms share the space.", "Our own script averages the atoms' charges, and gives any maximum of the density on a bond between two like atoms of a non-metal or metalloid to those atoms.", "Electrons between the atoms, as in an electride, count as an atom's unless the density has a maximum there.", "The values leave out spin–orbit coupling."], "values": {"mean_charges_e": {"Ta": 0.78, "Rh": -1.23, "Ga": -0.11}, "mean_basin_volumes_Å3": {"Ta": 16.3, "Rh": 17.8, "Ga": 13.3}}, "structure": {"cell": {"a": 5.119, "c": 7.969}, "sites": [["Ta", "4f", "1/3", "2/3", 0.0703], ["Rh", "2a", 0, 0, 0], ["Ga", "6h", 0.8285, 0.657, 0.25]], "relaxed_in": "r²SCAN", "starting_structure": "a calculated one from the Alexandria database"}, "ground_state": {"method": "r²SCAN", "program": "our DFT code", "energy_above_hull_meV_per_atom": 44, "magnetic_order": "none"}, "run_times": {"this_property": ["Our DFT code, r²SCAN single point with Bader charges (12 atoms, 700 k-points): 40 s on 4 vCPUs (AMD EPYC)."]}}